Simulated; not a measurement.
{"material": "amorphous Al₀.₉La₀.₁O₁.₅ on 4H-SiC", "family": "amorphous insulators on GaN and silicon carbide", "design": {"channel": "4H-SiC", "host": "Al", "guest": "La", "share": 0.1, "nitrogen": 0}, "what": "band alignment of amorphous Al₀.₉La₀.₁O₁.₅ on 4H-SiC(0001)", "method": "The line-up is the mean of 10 stacks in r²SCAN, and the insulator's edges are the median of 6 vibrating cells in dielectric-dependent PBE0. All were quenched with the learned potential PET-MAD. The channel's edges are HSE06's, with spin–orbit coupling. The code is our DFT code, but for the channel's lattice and spin–orbit shift and the permittivity, which are VASP's. The interfaces are abrupt, with no interlayer. A stack has a gap if r²SCAN gives it over 0.3 eV at its one k-point. The others are averaged in, and the barriers are unsound if they are the majority. VASP is version 6.6.1, in our patched build r9 for the channel, and our patched build r10 for the permittivity. Stacks and cells of the glass are tested by their structures, with limits of our own, and those that fail are left out of the means. A stack fails if no chain of bonds leads through its insulator, if it holds a molecule of N₂, or if it partly crystallised. A cell of the glass fails for either of the last two reasons, and also counts as partly crystallised if neighbouring cations' bond-order vectors q₆ overlap by over 0.5 on average. One with a bond between two anions is also run in r²SCAN on 2×2×2 k-points, and fails unless it has a gap of at least 0.5 eV there. Any that fail several tests are counted under only one. The method's own check against measurements was made without these tests. PET-MAD gives forces in two ways, as the gradient of its energy and by a quicker direct prediction, which needn't agree with it. The glass alone was quenched with the gradient. The stacks, and the glasses in the method's own check against measurements, were quenched with the direct forces. On average, the middles of the stacks' films are 88% as dense as the glass. The optical permittivity is from r²SCAN in VASP.", "check_against_measurements": {"summary": "Barriers for holes were compared with 18 photoemission values from three groups, mostly of simple oxides on GaN. A change of insulator within one group's values was 0.63 eV off, against 1.03 eV for predicting no change, but among the metal oxides alone it was hardly better than predicting no change. Barriers for electrons failed the same check (1.6 eV off, no better than no change), and oxynitrides, the interface's own dipole and the other properties are unchecked.", "properties": {"barrier for holes": {"bar": "missed, with an error in a change of 0.63 eV, where 0.5 was allowed and predicting no change gives 1.03", "least_change_taken_as_resolved": "0.65 eV"}}, "failed": {"barrier for electrons": "an error in a change of 1.63 eV, against a bar of 0.50 and 1.60 for predicting no change"}}, "known_limit": "Against 12 measured cases on GaN and SiC, ten of this method's conduction edges were within about 0.8 eV, as often high as low. MgO's was about 3 eV too low, and that of an oxide of Al and Ti 1.5 eV too high. So a change in the barrier for electrons between insulators was no better than predicting none.", "caveats": ["By our own rule, a cell is partly crystallised if its cations' strongest Bragg peak is over half a perfect crystal's. Glassy ones have 0.15 to 0.4 of it, and some lie between.", "The hybrid's gaps of these glasses can miss those of real films by about 2 eV either way. Silica's is 9.9 eV against a measured 8.9 (Afanas'ev and Stesmans, 2000), and MgO's barriers on GaN are 2.3 eV for holes and 0.1 for electrons, against a measured 1.2 and 2.8 (Supardan and colleagues, 2019)."], "against_photoemission": "This very pair wasn't compared. In the check's Al₂O₃ on 4H-SiC, the insulator's conduction edge over the channel's valence edge is 0.82 eV below one group's measured value, and the barrier for holes is 0.71 eV above one group's measured value. This design may miss by another amount.", "percent_of_stacks_with_a_gap": 100.0, "channel_gap_ev": 3.137, "values": {"electron_barrier_ev": 1.304, "hole_barrier_ev": 2.629, "insulator_gap_ev": 7.071, "density_g_cm3": 3.393, "optical_permittivity": 2.827}, "standard_errors_of_sampling": {"electron_barrier_ev": 0.147, "hole_barrier_ev": 0.162, "insulator_gap_ev": 0.139, "density_g_cm3": 0.052, "optical_permittivity": 0.036}, "tests_of_the_structures": {"stacks": {"calculated": 10, "passed": 10}, "cells_of_the_glass": {"calculated": 6, "passed": 6}}, "definitions": "The barrier for holes is the channel's valence edge less the insulator's, and that for electrons is the insulator's conduction edge less the channel's. By our own rule, the glass's valence edge passes over one filled level for every 20 anions, which in oxides usually puts it 0.2 to 0.7 eV under the highest, and with nitrogen can put it further. Its conduction edge passes over up to as many empty levels that are spread over fewer than ten atoms.", "run_times": ["r²SCAN and HSE06 on the channel's crystal in our DFT code (8 atoms): 8 s on 16 vCPUs (Intel Xeon).", "melt and quench of the insulator on the channel with PET-MAD, 10 runs (290 atoms): 788 to 1,749 s each on 16 vCPUs (AMD EPYC, Intel Xeon).", "r²SCAN relaxation of the stack in our DFT code, 10 runs (386 atoms): 160 to 285 s each on 16 vCPUs (AMD EPYC, Intel Xeon).", "melt, quench and vibrations of the glass with PET-MAD, on its energy's gradient, 6 runs (120 atoms): 4,517 to 4,738 s each on 4 vCPUs (AMD EPYC).", "r²SCAN relaxation of the glass in our DFT code, 6 runs (120 atoms): 116 to 325 s each on 16 vCPUs (AMD EPYC, Intel Xeon).", "levels of the glass in our DFT code, once with HSE06 and twice with dielectric-dependent PBE0, 6 runs (120 atoms): 191 to 395 s each on 16 vCPUs (AMD EPYC, Intel Xeon)."]}